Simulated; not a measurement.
{"formula": "Ge2Se3S", "space_group": "Cm", "property": "electronic permittivity and Born charges", "method": {"name": "HSE06 perturbation theory, with the ions held, on the structure from r²SCAN+rVV10", "program": "dft", "known_error": "In our tests of HSE06 on 19 crystals without moments, the electronic permittivity was typically 2% from the measured one, and at worst 35% too low."}, "notes": ["Those differ slightly, which adds to the error of any difference between the runs, and can by itself fail a check.", "The indices and the reflectance, at normal incidence, hold well below the gap and above the vibrations, and the polarisability is by Clausius and Mossotti's relation. A single permittivity is a mean over directions, and the single index and the reflectance follow from the mean electronic permittivity. The principal indices are listed lowest first, and the birefringence is their spread.", "Tensors have x along a and y in the plane of a and b, and a Born tensor is that of the atom at its site's listed position, with a row for each direction of the field. An element's sites are numbered in the structure's order.", "The structure's stability wasn't tested in HSE06.", "The remaining notes are on the crystal's structure and ground state.", "The gap in r²SCAN+rVV10 is typically 20 to 30% too narrow, by our tests."], "caution": "Some of these results are doubtful; see the notes after them.", "structure": {"cell": {"a": 10.997, "b": 6.062, "c": 6.196, "beta": 124.58}, "sites": [["Ge", "4b", 0, 0.2476, 0], ["Se", "2a", 0.1346, 0, 0.355], ["Se", "2a", 0.3659, 0, 0.081], ["Se", "2a", 0.6286, 0, 0.9065], ["S", "2a", 0.8751, 0, 0.6771]], "relaxed_in": "r²SCAN+rVV10", "starting_structure": "a calculated one from the Open Quantum Materials Database"}, "values": {"electronic_permittivity": 5.16, "refractive_index": 2.27, "principal_refractive_indices": [2.03, 2.161, 2.586], "birefringence": 0.556, "reflectance_below_the_gap": 0.151, "electronic_polarisability_Å3_per_formula_unit": 23.6, "electronic_permittivity_tensor": [[4.65, 0, 0.11], [0, 6.69, 0], [0.11, 0, 4.15]], "born_charges_e": [{"site": "Ge", "mean": 2.53, "tensor": [[1.67, -0.03, 0.02], [-0.02, 4.42, -0.11], [0.04, -0.12, 1.48]]}, {"site": "Se1", "mean": -1.18, "tensor": [[-0.59, 0, -0.14], [0, -2.15, 0], [-0.04, 0, -0.8]]}, {"site": "Se2", "mean": -1.19, "tensor": [[-1.0, 0, 0.12], [0, -2.03, 0], [-0.03, 0, -0.53]]}, {"site": "Se3", "mean": -1.17, "tensor": [[-1.02, 0, 0.19], [0, -2.06, 0], [0.08, 0, -0.42]]}, {"site": "S", "mean": -1.52, "tensor": [[-0.73, 0, -0.21], [0, -2.61, 0], [-0.09, 0, -1.21]]}]}, "ground_state": {"method": "r²SCAN+rVV10", "program": "dft", "energy_above_hull_meV_per_atom": 43, "magnetic_order": "none"}, "notes_on_the_results": {"notes": ["The field's k-mesh was a little too coarse. So HSE06's response is corrected by two thirds of the change that r²SCAN shows from that mesh to a converged one, since HSE06's electronic permittivity changed by about that share in our tests. Uncorrected, the mean electronic permittivity is 5.05.", "Where the gap without exact exchange is narrow or closed, as it is here, HSE06's electronic permittivity can be far off.", "The remaining notes are on the crystal's structure and ground state.", "In a separate calculation of its elastic constants at 0 K, a strain lowered the structure's energy, so it came out mechanically unstable. These values are for it undistorted."]}, "run_times": {"this_property": ["HSE06 single point (6 atoms, 48 k-points): 19 s on 16 vCPUs (AMD EPYC).", "HSE06 DFPT permittivity and Born charges with their ground state (6 atoms, 48 k-points): 9.9 min on 16 vCPUs (AMD EPYC).", "r²SCAN DFPT permittivity and Born charges with their ground state (6 atoms, 48 k-points): 2.2 min on 4 vCPUs (AMD EPYC).", "r²SCAN DFPT permittivity and Born charges with their ground state (6 atoms, 5×5×5 k-mesh, 5×5×5 k-mesh for the density and further k-points of its own for the field's response): 20 s on 16 vCPUs (AMD EPYC).", "Together these used 3.0 vCPU-hours."]}}